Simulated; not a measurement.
{"formula": "C16H6O10V2", "space_group": "I4_122", "property": "magnetic ordering temperature, exchange couplings and magnons", "method": {"name": "r²SCAN+rVV10 fit to collinear orders' energies, with a classical Monte Carlo", "program": "The DFT code and UppASD 6.0.2", "known_error": "On insulators in our tests, it came within a quarter of the measured ordering temperature for 8 of 17, and was mostly too high."}, "notes": ["These values belong to the calculated collinear order, which may well not be the real one, and another order would have others.", "The couplings are from the energies of collinear orders, with the relaxed crystal held. 9 runs were made, in cells of up to 136 atoms. The k-meshes have 8 to 27 points.", "The Curie–Weiss temperature is much rougher than an ordering temperature, and can have the wrong sign where couplings compete.", "A coupling's neighbours are the number of such pairs that an atom of its first site has, on average.", "With the same couplings, quantum spins S would have mean-field and Curie–Weiss temperatures (S + 1)/S times as large as these classical ones.", "The remaining notes are on the crystal's structure and ground state.", "Without a U, the gap in r²SCAN+rVV10 of a compound with moments on an open d shell can be several times too narrow.", "r²SCAN+rVV10 can choose the wrong magnetic order, or give one to a crystal that really has none."], "caution": "Some of these results are doubtful; see the notes after them.", "values": {"curie_temperature_K": null, "mean_field_temperature_K": 123, "curie_weiss_temperature_K": 123, "model_keeps_the_order": true, "magnon_bandwidth_meV": 133, "mean_spins_with_what_they_induce_μB": {"V": 1.0}, "chief_couplings": [{"pair": "V–V", "distance_Å": 3.35, "neighbours": 2, "J_meV": 16.7}, {"pair": "V–V", "distance_Å": 6.33, "neighbours": 2, "J_meV": -0.7}]}, "structure": {"cell": {"a": 15.008, "c": 11.866}, "sites": [["V", "8e", 0.1983, 0.8017, 0], ["H", "8c", 0, 0, 0.1098], ["H", "16g", 0.0707, 0.6245, 0.8288], ["C", "8c", 0, 0, 0.201], ["C", "8c", 0, 0, 0.4381], ["C", "16g", 0.0402, 0.5689, 0.8721], ["C", "16g", 0.0422, 0.5677, 0.9893], ["C", "16g", 0.0924, 0.6391, 0.0481], ["O", "8f", 0.7594, 0.25, 0.125], ["O", "16g", 0.1044, 0.711, -0.0062], ["O", "16g", 0.12, 0.6232, 0.146]], "relaxed_in": "r²SCAN+rVV10", "starting_structure": "a measured one from the Crystallography Open Database"}, "ground_state": {"method": "r²SCAN+rVV10", "program": "dft", "energy_above_hull_meV_per_atom": 181, "magnetic_order": "ferromagnetic", "kind_of_order_is_decided_in_this_method": false}, "notes_on_the_results": {"notes": ["Those differ slightly, which adds to the error of any difference between the runs, and can by itself fail a check.", "They are fitted to E = −Σ J e·e over pairs of unit vectors, so a positive J favours parallel spins. There are 3 couplings, out to 8.4 Å, which take in those of longer bonds. Of the couplings, 1 is too small to tell from none, and taken as none. The fit misses the energies by 0.87 meV per spin, where those energies span 34 meV per spin. So large a misfit could hide weak couplings that matter, so the results are rough.", "All of one atom's couplings add up to: V +31.8 meV.", "In the model this order is stable against every small turn, so no spiral, canting or other order lies lower.", "In a classical Monte Carlo (UppASD) it orders at 3.6 K, against 123 K in mean field. Its couplings of over a twentieth of the strongest join the spins only into chains. The Monte Carlo's figure then rests on what little holds the order together, and on the shape of the sample that was simulated, so it isn't given as a value. Whether and where the real crystal orders would also depend on quantum fluctuations and on the anisotropy, which is left out.", "The magnons are from linear spin-wave theory without anisotropy, and some spins twist almost freely, at least in one direction, so no stiffness is given for the long waves.", "The remaining notes are on the crystal's structure and ground state.", "The magnetic order is undecided, since the lowest states are too close to rank with confidence."]}, "run_times": {"this_property": ["r²SCAN+rVV10 single point, 8 runs (spin-polarised): from 48 s (68 atoms, 3×3×3 k-mesh) to 1.8 min (136 atoms, 12 k-points) on 16 vCPUs (AMD EPYC), summing to 10 min.", "r²SCAN+rVV10 single point (68 atoms, 3×3×3 k-mesh, spin-polarised): 2.0 min on 16 vCPUs (AMD EPYC).", "UppASD, classical Heisenberg Monte Carlo temperature scan with the model's ground state and spin waves (4 spins and 8 couplings per cell, supercells of some thousands of spins): 19 s on 16 vCPUs (Intel Xeon).", "Together these used 3.4 vCPU-hours."]}}